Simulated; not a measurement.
{"formula": "LiSrIrF6", "space_group": "P312", "property": "spin–orbit splittings at the band edges", "method": {"name": "r²SCAN with spin–orbit coupling", "program": "dft", "known_error": "In our tests on 11 semiconductors with no atom heavier than tellurium, r²SCAN's split-off energies were typically 5% under the measured ones (in Carrier and Wei, arXiv:cond-mat/0403409), while its gaps are usually too narrow, and its spin splittings have had only one test against measurement (Sakano et al., arXiv:1205.3005)."}, "notes": ["The bands, and so the gap, were made self-consistent with spin–orbit coupling, with no atom moved.", "Coordinates of k are in the reciprocal axes of the conventional cell.", "The remaining notes are on the crystal's structure and ground state.", "In our tests on compounds of Rh, Ir, Pd, Pt or Au with oxygen or a halogen, the gap in r²SCAN was typically 30 to 50% narrower than HSE06's, which may itself be too wide.", "With spin–orbit coupling a gap in r²SCAN is usually too narrow, so it needn't be nearer the real one than the gap without."], "values": {"r²SCAN_gap_without_the_coupling_eV": 3.11, "r²SCAN_gap_with_the_coupling_eV": 2.75, "valence_top_at": "near k = (0, 0, 0.42)", "conduction_bottom_at": "near k = (0.33, 0.33, 0.29)", "valence_split_off_energy_eV": 0.76, "valence_spin_splitting_meV": 14, "valence_spin_splitting_coefficient_α_eV_Å": 0.07, "conduction_spin_splitting_meV": 51}, "structure": {"cell": {"a": 5.265, "c": 5.269}, "sites": [["Li", "1a", 0, 0, 0], ["Sr", "1d", "1/3", "2/3", 0.5], ["Ir", "1e", "2/3", "1/3", 0], ["F", "6l", 0.3367, 0.0251, 0.79]], "relaxed_in": "r²SCAN", "starting_structure": "a calculated one from the Alexandria database"}, "ground_state": {"method": "r²SCAN", "program": "dft", "energy_above_hull_meV_per_atom": 41, "magnetic_order": "none"}, "notes_on_the_results": {"notes": ["Without the coupling, the valence edge at M has three levels within 107 meV. With it, the second pair of levels there lies 719 meV lower than the first, and the third 802 meV lower. That fits one threefold level which the crystal field has split, with a split-off energy of 757 meV, though the levels' orbitals weren't examined. The coupling has the reverse of its sign in p orbitals, so papers often give this energy a minus sign.", "Without the coupling, the conduction edge isn't a threefold level that lies clear of the other bands, so it gets no split-off energy.", "Spins at the valence edge: the band's two branches lie 14 meV apart. The edge lies 0.099 Å⁻¹ from A, where time reversal makes them meet, and 5.2 meV higher than the band there. Near A they part by 2αk, with a linear coefficient α of 0.07 eV Å along [0 0 1] and next to nothing across it. The spins keep mostly to one axis, along [0 0 1]. Their component along it makes up 100% of their squared length, with each direction of k weighted by its splitting squared. Rashba's pattern makes up 0% of the spins' squared length, with the same weights.", "Spins at the conduction edge: the band's two branches lie 51 meV apart, with their spins along [0 0 1]. The edge is a valley away from the k-points at which time reversal makes them meet, so it has no linear coefficient. Of such points the band comes nearest to the edge at L, 13 meV higher, near which its branches part by 2αk, with α of 0.06 eV Å roughly along [0 3 1] and under 0.05 across it."]}, "run_times": {"this_property": ["r²SCAN+SOC single point with band energies (9 atoms, 81 k-points, with a search for the band edges over many further k-points): 10 s on 16 vCPUs (Intel Xeon)."]}}